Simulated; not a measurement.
{"material": "amorphous SiO₂/largely crystalline HfO₂ with an oxide layer of 50% Ge and 50% Lu, at 10.9×10¹⁴ cations/cm²", "family": "thinner and thicker dipole layers between amorphous silica and largely crystalline hafnia", "design": {"dopant": "Ge", "codopant": "Lu", "share": 50, "cations": 12}, "added_cations_1e14_per_cm2": {"Ge": 5.44, "Lu": 5.44}, "method": "Learned potentials made this structure. NEP89 quenched the two films, and PET-MAD relaxed them, and then, with every mass set to 25 u, melted the middle of the stack at 5000 K, held it at 3200 K for 4.5 ps, cooled it to 1400 K in 9 ps and then to 100 K, and relaxed it. r²SCAN at 500 eV (PAW, Γ point, dipole correction) then relaxed it for up to 12 steps, towards 0.12 eV/Å. Atoms tagged 0 stayed where the potentials put them, and those tagged 2 moved as one body. The undoped stacks' and crystalline oxides' values were calculated beforehand in the DFT code, with the same PAW files. A threshold shift is the vacuum step of a blank, which is the same stack with a layer of HfO₂, less this stack's. The blank's layer has as many cations as this one. What HSE06 adds to the blank is taken from a blank with eight. No cell was tested for whether bonds still join the silica to the hafnia.", "check_against_measurements": "At this dose the method failed its check. With La, Al and Y, mean shifts from the blank were 0.37 V off, where predicting no shift gives 0.29, though the three came out in the measured order. From the stack with no layer, which wasn't the check's zero, they were 0.20 V off. The measured values were interpolated or scaled from other doses, and the other elements and quantities are unchecked at this one. No measured shift was compared for Ge. No measured shift was compared for Lu.", "limits": "There is no silicon channel, gate metal or fixed charge, and the layer was put at the interface by hand. The potentials have no explicit long-range electrostatics. PET-MAD's energies favour large dipoles more than r²SCAN's do, so it probably exaggerates differences between layers. The slab's free faces can set its gap. The melt's height is fixed by an assumed volume for each oxide, which the added thickness mostly repeats.", "note": "This is one small glass. Its step scatters from glass to glass by 0.6 to 1.2 V, depending on the layer, so only the mean of many is a prediction. A state's shares are as the DFT code divides it among the atoms, and another division would give other shares.", "zero_of_the_shifts": "The blank only adds HfO₂ to HfO₂, which should shift nothing, yet its vacuum step lies 0.41 ± 0.05 V from that of the stack with no layer, for an unknown cause. So the zero of these shifts is unsure by about that much, and those from the blank were mostly more negative than the measured ones. This layer's mean shift is negative from the blank and positive from the stack with no layer, so the calculation doesn't show which way it moves a threshold.", "threshold_shift_of_all_cells_V": {"mean": -0.181, "standard_error": 0.082, "cells": 127, "mean_from_the_stack_with_no_layer": 0.219}, "r2SCAN": {"vacuum_step_hafnia_less_silica_eV": -0.954, "slab_gap_eV": 3.706, "highest_filled_state_shares": {"O": 0.93, "Si": 0.0, "Hf": 0.02, "Lu": 0.04, "Ge": 0.01}, "lowest_empty_state_shares": {"O": 0.6, "Si": 0.07, "Hf": 0.04, "Lu": 0.05, "Ge": 0.23}, "threshold_shift_V": -0.399, "largest_force_left_eV_per_angstrom": 0.159, "dopants": {"Ge": {"effective_coordination_number": 4.17, "oxygen_bond_angstrom": 1.779, "share_of_its_oxygens_on_Si": 0.39, "share_of_its_oxygens_on_Hf": 0.43}, "Lu": {"effective_coordination_number": 5.56, "oxygen_bond_angstrom": 2.207, "share_of_its_oxygens_on_Si": 0.19, "share_of_its_oxygens_on_Hf": 0.81}}, "Si_O_Si_bridges": 40, "oxygens_on_one_Si": 16, "O_O_bonds": 0}, "structure_from_the_learned_potentials": {"cell_angstrom": [10.5, 10.5, 30.0], "elements": "O O O O Si Si O Si Si Si Si O O Si O O O O Si O O O Si O O O Si Si O Si Si Si Si O O O O Si O O O Si O Si O O O O Si O O O O O O Si Si O Si O O O O O Si O O O O Si O O Hf O O O O O O O O O O O O O O Hf O Hf O Hf O O Hf O O O O O Hf Hf O Hf O O O O O Hf O Hf Hf Hf O Hf O Hf O Hf O O O O O O Hf Hf Hf O Hf O O O Hf Hf Hf O O O O Hf Hf O O Lu O Ge O O O O Ge Ge O O O Lu Lu O O O Ge O Ge O O O O Lu Lu Lu O O O Ge O", "tags": "111001101011111101001001001001000101011101111011100000110100111010100101112111121122211222112212121121212222222112221212121211122212112121121112111111111111111111111111111111111", "positions_angstrom": [[1.347, 3.747, 10.881], [1.807, 0.717, 15.858], [9.36, 1.001, 10.902], [1.158, 9.436, 7.176], [10.282, 9.322, 7.983], [5.903, 5.529, 12.456], [2.542, 2.137, 12.657], [3.871, 9.848, 6.491], [4.371, 7.856, 12.07], [7.702, 5.45, 6.442], [4.144, 0.097, 9.363], [5.086, 6.82, 13.074], [1.239, 6.384, 10.456], [7.088, 4.673, 14.937], [4.953, 4.263, 12.447], [4.176, 7.16, 10.61], [6.388, 6.367, 6.243], [7.943, 9.258, 10.971], [8.786, 3.986, 8.835], [4.925, 8.612, 6.321], [10.204, 4.663, 9.13], [4.45, 1.598, 8.812], [5.206, 7.167, 7.004], [5.402, 9.148, 12.012], [5.641, 7.363, 8.569], [8.546, 9.056, 5.403], [3.21, 10.468, 15.323], [4.771, 2.083, 7.299], [7.656, 3.997, 5.708], [1.153, 4.908, 9.762], [1.164, 9.407, 5.565], [3.706, 4.853, 7.899], [9.131, 0.048, 5.806], [4.79, 4.956, 9.114], [3.899, 6.18, 6.963], [8.125, 3.285, 10.148], [9.299, 10.493, 7.435], [8.447, 10.309, 15.13], [6.766, 1.03, 11.003], [0.045, 2.766, 16.596], [9.624, 7.906, 7.522], [9.07, 2.556, 13.875], [8.063, 2.535, 12.633], [8.063, 1.978, 11.114], [5.559, 9.837, 9.603], [0.422, 7.996, 5.156], [3.33, 0.193, 10.826], [6.416, 5.963, 10.938], [5.325, 6.337, 9.783], [3.931, 3.467, 7.067], [6.352, 2.299, 7.167], [4.395, 0.877, 6.256], [0.125, 0.099, 5.099], [2.744, 9.601, 5.306], [10.474, 3.23, 13.428], [3.479, 0.744, 12.393], [9.46, 7.758, 5.886], [10.373, 9.45, 12.256], [7.792, 2.586, 6.513], [8.871, 6.288, 5.666], [2.304, 3.566, 14.87], [9.31, 1.068, 14.492], [0.023, 6.863, 12.903], [8.246, 1.367, 5.523], [6.439, 9.932, 10.959], [8.867, 2.793, 7.724], [7.875, 2.03, 17.23], [2.251, 5.004, 8.598], [7.91, 5.144, 8.048], [9.489, 9.87, 10.94], [3.472, 9.816, 8.078], [10.309, 9.401, 9.607], [2.152, 2.638, 19.481], [2.754, 2.907, 17.486], [1.497, 9.595, 24.898], [0.507, 9.644, 20.882], [8.338, 3.527, 14.979], [3.249, 2.669, 21.212], [6.405, 7.688, 19.469], [6.74, 6.097, 24.901], [3.24, 9.502, 21.217], [3.269, 6.225, 21.139], [1.812, 7.845, 23.082], [9.555, 9.6, 24.849], [9.551, 6.104, 24.856], [7.626, 5.511, 16.177], [8.659, 0.727, 19.287], [5.592, 0.847, 24.47], [4.342, 4.354, 22.888], [8.184, 6.101, 23.379], [8.43, 9.59, 21.292], [4.693, 7.824, 20.838], [4.342, 0.848, 22.883], [7.068, 4.349, 23.085], [9.076, 4.466, 17.119], [7.067, 0.849, 23.085], [0.46, 6.2, 20.816], [4.298, 6.107, 24.846], [8.45, 6.06, 21.051], [5.891, 9.462, 17.559], [5.596, 4.349, 24.473], [4.666, 0.887, 20.778], [7.066, 7.849, 23.088], [4.783, 4.428, 20.88], [1.815, 0.847, 23.081], [9.594, 0.849, 22.895], [9.554, 2.599, 24.85], [6.741, 9.599, 24.901], [1.812, 4.351, 23.076], [2.93, 9.597, 23.365], [4.299, 9.6, 24.838], [9.919, 0.919, 20.866], [5.961, 1.03, 16.975], [0.349, 0.847, 24.476], [9.593, 4.351, 22.896], [5.592, 7.848, 24.474], [0.611, 2.55, 20.996], [0.35, 4.348, 24.477], [8.615, 6.091, 18.398], [0.347, 7.846, 24.479], [0.862, 7.899, 18.717], [1.496, 6.094, 24.899], [5.836, 6.111, 21.189], [1.497, 2.601, 24.892], [1.013, 4.3, 19.24], [5.456, 2.843, 17.639], [7.218, 9.592, 19.599], [2.932, 6.099, 23.368], [8.182, 9.599, 23.377], [4.299, 2.6, 24.837], [10.034, 4.304, 20.698], [6.741, 2.598, 24.897], [2.762, 7.908, 12.537], [8.631, 8.938, 14.264], [8.184, 2.598, 23.376], [9.65, 1.17, 17.573], [2.931, 2.6, 23.363], [5.746, 9.618, 21.01], [8.534, 2.597, 21.253], [9.594, 7.846, 22.895], [6.316, 4.732, 19.154], [9.94, 7.94, 20.708], [4.606, 4.671, 17.389], [4.341, 7.847, 22.885], [9.25, 9.965, 16.567], [7.212, 2.657, 19.395], [4.356, 1.099, 15.643], [1.768, 2.486, 16.159], [2.042, 5.208, 13.058], [3.674, 4.454, 19.214], [5.738, 2.651, 20.949], [3.509, 9.074, 16.171], [10.221, 8.411, 13.706], [4.655, 8.231, 17.36], [0.727, 1.032, 18.906], [5.589, 4.142, 15.307], [2.827, 5.662, 16.957], [9.766, 7.715, 17.3], [2.076, 9.663, 19.417], [5.229, 6.626, 17.096], [8.876, 8.514, 19.065], [6.955, 0.266, 15.356], [7.265, 6.15, 19.697], [3.697, 8.092, 18.912], [1.479, 3.527, 12.615], [7.171, 5.33, 13.464], [6.118, 0.799, 19.141], [3.019, 10.279, 13.685], [3.352, 0.888, 19.289], [1.641, 5.917, 15.324], [2.074, 6.115, 19.258], [4.384, 2.958, 13.934], [4.896, 1.315, 12.792], [10.474, 5.703, 16.533], [9.093, 3.63, 18.966], [1.58, 6.68, 12.106], [0.612, 8.023, 15.178]]}, "structure_after_r2SCAN": {"cell_angstrom": [10.5, 10.5, 30.0], "elements": "O O O O Si Si O Si Si Si Si O O Si O O O O Si O O O Si O O O Si Si O Si Si Si Si O O O O Si O O O Si O Si O O O O Si O O O O O O Si Si O Si O O O O O Si O O O O Si O O Hf O O O O O O O O O O O O O O Hf O Hf O Hf O O Hf O O O O O Hf Hf O Hf O O O O O Hf O Hf Hf Hf O Hf O Hf O Hf O O O O O O Hf Hf Hf O Hf O O O Hf Hf Hf O O O O Hf Hf O O Lu O Ge O O O O Ge Ge O O O Lu Lu O O O Ge O Ge O O O O Lu Lu Lu O O O Ge O", "tags": "111001101011111101001001001001000101011101111011100000110100111010100101112111121122211222112212121121212222222112221212121211122212112121121112111111111111111111111111111111111", "positions_angstrom": [[1.538, 3.987, 10.945], [2.056, 1.061, 15.881], [9.434, 1.133, 10.656], [1.158, 9.436, 7.176], [10.282, 9.322, 7.983], [6.144, 5.616, 12.335], [2.89, 2.3, 12.266], [3.871, 9.848, 6.491], [4.495, 7.854, 12.035], [7.702, 5.45, 6.442], [4.193, 0.082, 9.334], [5.19, 6.782, 13.022], [1.162, 6.536, 10.393], [7.409, 4.877, 14.74], [5.346, 4.256, 12.232], [4.177, 7.1, 10.621], [6.388, 6.367, 6.243], [8.061, 9.359, 10.946], [8.786, 3.986, 8.835], [4.925, 8.612, 6.321], [10.218, 4.627, 9.175], [4.45, 1.598, 8.812], [5.206, 7.167, 7.004], [5.556, 9.093, 11.933], [5.641, 7.363, 8.569], [8.546, 9.056, 5.403], [3.378, 10.757, 15.218], [4.771, 2.083, 7.299], [7.656, 3.997, 5.708], [1.165, 4.997, 9.773], [1.164, 9.407, 5.565], [3.706, 4.853, 7.899], [9.131, 0.048, 5.806], [4.812, 4.949, 9.1], [3.899, 6.18, 6.963], [8.075, 3.382, 10.15], [9.299, 10.493, 7.435], [8.654, 10.662, 15.042], [6.866, 1.083, 10.921], [0.454, 3.287, 16.294], [9.624, 7.906, 7.522], [9.381, 2.749, 13.741], [8.276, 2.506, 12.597], [8.14, 2.042, 11.051], [5.641, 9.877, 9.559], [0.422, 7.996, 5.156], [3.374, 0.099, 10.772], [6.548, 6.127, 10.822], [5.345, 6.332, 9.758], [3.931, 3.467, 7.067], [6.352, 2.299, 7.167], [4.395, 0.877, 6.256], [0.125, 0.099, 5.099], [2.744, 9.601, 5.306], [10.754, 3.334, 13.209], [3.58, 0.806, 12.255], [9.46, 7.758, 5.886], [10.533, 9.791, 12.136], [7.792, 2.586, 6.513], [8.871, 6.288, 5.666], [2.734, 3.536, 14.395], [9.696, 1.349, 14.529], [0.289, 7.235, 13.029], [8.246, 1.367, 5.523], [6.532, 9.985, 10.914], [8.867, 2.793, 7.724], [8.266, 2.433, 16.968], [2.251, 5.004, 8.598], [7.91, 5.144, 8.048], [9.572, 10.022, 10.837], [3.472, 9.816, 8.078], [10.389, 9.412, 9.582], [2.645, 3.223, 19.17], [3.199, 3.478, 17.096], [2.043, 10.198, 24.594], [1.039, 10.24, 20.59], [8.706, 3.836, 14.747], [3.761, 3.263, 20.888], [6.895, 8.251, 19.146], [7.286, 6.7, 24.597], [3.769, 10.128, 20.898], [3.798, 6.784, 20.851], [2.358, 8.448, 22.777], [10.101, 10.203, 24.544], [10.097, 6.708, 24.552], [7.849, 5.722, 16.011], [9.165, 1.26, 19.014], [6.138, 1.451, 24.166], [4.888, 4.958, 22.584], [8.73, 6.704, 23.075], [8.969, 10.202, 21.016], [5.218, 8.382, 20.552], [4.888, 1.451, 22.579], [7.613, 4.953, 22.781], [9.555, 5.038, 16.828], [7.612, 1.452, 22.781], [0.99, 6.758, 20.532], [4.844, 6.71, 24.542], [8.982, 6.656, 20.746], [6.152, 9.959, 17.246], [6.142, 4.952, 24.169], [5.158, 1.438, 20.473], [7.612, 8.452, 22.784], [5.312, 4.987, 20.558], [2.361, 1.451, 22.777], [10.14, 1.452, 22.591], [10.1, 3.202, 24.546], [7.286, 10.202, 24.597], [2.358, 4.954, 22.771], [3.476, 10.2, 23.061], [4.845, 10.203, 24.534], [10.449, 1.507, 20.557], [6.272, 1.512, 16.78], [0.895, 1.45, 24.172], [10.139, 4.954, 22.592], [6.137, 8.451, 24.17], [1.148, 3.145, 20.687], [0.896, 4.951, 24.173], [9.058, 6.644, 18.061], [0.893, 8.449, 24.175], [1.36, 8.468, 18.442], [2.042, 6.697, 24.595], [6.353, 6.699, 20.914], [2.042, 3.204, 24.588], [1.495, 4.879, 18.9], [5.848, 3.33, 17.456], [7.749, 10.136, 19.38], [3.478, 6.702, 23.064], [8.728, 10.202, 23.073], [4.845, 3.203, 24.533], [10.532, 4.863, 20.38], [7.286, 3.202, 24.593], [2.915, 8.022, 12.561], [8.828, 9.279, 14.193], [8.73, 3.202, 23.072], [10.052, 1.644, 17.246], [3.477, 3.203, 23.059], [6.274, 10.168, 20.758], [9.075, 3.195, 20.94], [10.14, 8.449, 22.591], [6.868, 5.242, 18.984], [10.492, 8.504, 20.468], [4.919, 5.097, 16.984], [4.887, 8.45, 22.581], [9.373, 10.339, 16.509], [7.699, 3.193, 19.091], [4.574, 1.353, 15.482], [2.134, 2.869, 15.907], [2.196, 5.487, 13.023], [4.154, 5.017, 18.881], [6.242, 3.186, 20.666], [3.712, 9.321, 15.973], [10.45, 8.87, 13.622], [5.027, 8.648, 17.104], [1.187, 1.626, 18.594], [5.907, 4.303, 15.022], [3.198, 6.144, 16.536], [10.224, 8.273, 17.095], [2.565, 10.253, 19.106], [5.608, 7.048, 16.838], [9.369, 9.0, 18.889], [7.205, 0.784, 15.087], [7.761, 6.713, 19.42], [4.133, 8.569, 18.678], [1.858, 3.696, 12.666], [7.467, 5.558, 13.272], [6.605, 1.289, 18.87], [3.015, 10.532, 13.624], [3.855, 1.479, 18.944], [2.063, 6.837, 15.004], [2.578, 6.69, 19.001], [4.819, 2.9, 13.684], [5.082, 1.146, 12.621], [10.851, 6.334, 16.111], [9.584, 4.17, 18.633], [1.674, 6.85, 12.0], [0.945, 8.8, 15.059]]}, "run_times": ["melt and quench of 2 cells with the learned potential PET-MAD, 64 runs (177 atoms): 4,263 to 6,006 s each on 4 vCPUs (AMD EPYC).", "r²SCAN relaxation, 127 runs (177 atoms): 154 to 1,325 s each on 16 vCPUs (AMD EPYC, Intel Xeon).", "HSE06 single point, 4 runs (177 atoms): 616 to 988 s each on 16 vCPUs (AMD EPYC, Intel Xeon).", "r²SCAN relaxation (177 atoms): 655 s on 16 vCPUs (Intel Xeon)."]}